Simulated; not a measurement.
{"formula": "PrAu2In4", "space_group": "Pnma", "property": "orbital make-up of the electronic states", "method": {"name": "r²SCAN, with Löwdin's projections of the states", "program": "our DFT code", "known_error": "In our tests on 61 crystals, our DFT code and VASP agreed within 0.05 eV on a centre and 1 point on a share nine times in ten, but another choice of orbitals often changes a share by 10 to 60% of itself, and typically moves a centre by 0.1 eV, or by 0.3 for an early metal's d and 0.7 for a metal's p."}, "notes": ["Our DFT code projects the states on free atoms' orbitals, made orthogonal by Löwdin's method, and our own script averages over energy, so counts and shares are approximate.", "A shell's centre is the mean energy of the middle 80% of its filled states, over all its element's atoms, and its marks are the means around their 10% and 90% points. Its count includes its share of the bonds, so a formally empty shell has one too.", "Energies are from the Fermi level, and states are counted down to −12 eV, or −17 for Pr 5d, In 5s and In 5p. A shell may have gaps between its marks, so its centre is a mean and needn't be a level. Weight in a distant band can pull a mark far out, and the centre too.", "Densities of states are of both spins, and are converged to about 5%, except beside narrow peaks and in dips. Those at the Fermi level are averaged over about 0.1 eV, so beside a steep edge they take in its tail.", "The rest of the states lies in shells that aren't named, such as most elements' outer s, or in no orbital, as between the atoms. Most metals' empty p shells aren't projected on, so their neighbours' counts and shares take in part of that weight.", "The d shell of Pr is wide enough to take in part of the neighbours' states, so its weight in the filled states and at the Fermi level can be too high.", "These states are calculated without spin–orbit coupling, which would split Au 5d and In 5p.", "The remaining notes are on the crystal's structure and ground state.", "Pr is calculated as trivalent, with its 4f electrons held in the core, so their moment and levels are left out. Its PAW file is pslibrary's, regenerated with an added f projector that was set by agreement with VASP.", "The ground state's values with spin–orbit coupling are our DFT code's without it, plus the changes that VASP finds in r²SCAN, since our DFT code can't add it with our PAW files that hold 4f electrons in the core."], "values": {"filled_shells": {"Pr 5d": {"electrons_per_atom": 2.4, "centre_eV": -2.48, "lower_mark_eV": -6.7, "upper_mark_eV": -0.4}, "Au 5d": {"electrons_per_atom": 9.5, "centre_eV": -5.3, "lower_mark_eV": -6.2, "upper_mark_eV": -4.2}, "In 5s": {"electrons_per_atom": 1.2, "centre_eV": -5.81, "lower_mark_eV": -8.8, "upper_mark_eV": -1.7}, "In 5p": {"electrons_per_atom": 2.1, "centre_eV": -3.38, "lower_mark_eV": -7.5, "upper_mark_eV": -0.7}}, "states_at_the_fermi_level_per_eV_per_atom": 0.28, "mean_states_per_eV_per_atom_in_ranges_from_the_fermi_level": {"−1.5 to 0 eV": 0.4, "−0.3 to 0 eV": 0.3, "0 to 0.3 eV": 0.25, "0 to 1.5 eV": 0.41}, "shares_at_the_fermi_level_percent": {"In 5p": 42, "Pr 5d": 30, "In 5s": 13, "Au 5d": 6, "the rest": 8}, "states_at_the_fermi_level_per_eV_per_atom_of_its_element": {"Pr 5d": 0.59, "Au 5d": 0.059, "In 5s": 0.063, "In 5p": 0.21}}, "structure": {"cell": {"a": 18.565, "b": 4.653, "c": 7.52}, "sites": [["Pr", "4c", 0.1427, 0.25, 0.0275], ["Au", "4c", 0.2159, 0.25, 0.5362], ["Au", "4c", 0.4632, 0.25, 0.7464], ["In", "4c", 0.0652, 0.25, 0.4793], ["In", "4c", 0.3111, 0.25, 0.2382], ["In", "4c", 0.3155, 0.25, 0.8273], ["In", "4c", 0.4651, 0.25, 0.3639]], "relaxed_in": "r²SCAN", "starting_structure": "a measured one from the Crystallography Open Database"}, "ground_state": {"method": "r²SCAN", "program": "our DFT code", "energy_above_hull_meV_per_atom": 7, "magnetic_order_without_4f_moments": "none"}, "notes_on_the_results": {"notes": ["Within 1.5 eV of the Fermi level the density of states, per eV and atom and averaged over about 0.1 eV, is highest (0.69) at +1.40 eV. Within 1.5 eV of the Fermi level it is lowest (0.21) at +0.45 eV."]}, "run_times": {"this_property": ["Our DFT code, r²SCAN single point with density of states (28 atoms, 120 k-points, 504-point k-mesh for the density of states): 3.6 min on 16 vCPUs (AMD EPYC)."]}}